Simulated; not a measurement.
{"material": "amorphous Ti₇₄Nb₂₀Bi₆ oxide", "nominal_atomic_percent": {"Bi": 1.95, "Nb": 6.51, "O": 67.43, "Ti": 24.1}, "how_its_cells_were_made": "The learned potential PET-MAD-S 1.6 cooled 6 melts of about 99 atoms (starting temperature 2900 to 3200 K) at 64 to 71 K/ps, with its pressure corrected to DFT's, to 45% of their starting temperature, and then to 300 K in a few ps. VASP, in r²SCAN+rVV10 without spin, then relaxed each glass's atoms and volume at 0 K. Springs kept the hot anions from pairing. So fast a quench leaves more disorder than a real glass has, and the composition may really crystallise or unmix.", "cell": "Number 6 of 6. One cell's values scatter about the glass's.", "atoms_in_the_cell": {"Bi": 2, "Nb": 6, "O": 66, "Ti": 24}, "structure": {"method": "A learned potential's quench, last relaxed in r²SCAN+rVV10 by our DFT code.", "cubic_cell_side_angstrom": 10.52, "positions_angstrom": {"Bi": [[4.97, 5.59, 0.41], [2.07, 7.6, 5.64]], "Nb": [[4.76, 8.64, 7.82], [9.14, 0.05, 10.31], [5.24, 5.24, 4.25], [1.93, 9.13, 10.22], [0.75, 0.37, 4.43], [3.47, 4.98, 7.27]], "O": [[6.61, 0.1, 4.44], [0.37, 5.71, 0.82], [6.77, 5.05, 5.83], [1.83, 5.46, 6.23], [8.06, 10.27, 1.34], [8.31, 3.2, 4.6], [7.97, 8.73, 6.6], [4.74, 3.66, 7.2], [1.75, 10.44, 6.1], [3.71, 8.16, 3.89], [1.69, 6.54, 3.31], [1.6, 7.5, 9.6], [8.19, 1.39, 9.54], [4.49, 10.45, 3.31], [1.21, 0.03, 9.13], [2.94, 1.03, 0.18], [4.38, 5.94, 5.8], [5.84, 3.48, 3.89], [9.41, 3.91, 2.23], [9.58, 6.68, 2.68], [4.65, 6.11, 2.63], [1.94, 0.9, 2.98], [9.73, 0.11, 5.85], [8.58, 6.43, 7.44], [4.55, 1.63, 5.41], [6.92, 2.09, 6.8], [3.48, 5.3, 9.13], [2.97, 6.15, 0.88], [4.04, 2.18, 2.51], [8.7, 6.93, 4.97], [7.1, 5.46, 3.14], [4.73, 9.2, 6.06], [9.03, 6.82, 9.68], [3.46, 1.5, 8.23], [9.51, 9.63, 8.57], [3.62, 9.37, 9.3], [3.37, 7.42, 7.52], [0.44, 1.78, 7.66], [10.43, 8.96, 0.57], [2.15, 3.52, 7.52], [0.2, 8.3, 6.66], [3.48, 4.23, 4.17], [1.33, 2.45, 4.98], [5.46, 0.04, 8.12], [2.69, 9.03, 1.49], [7.48, 9.15, 9.75], [6.22, 8.58, 2.63], [0.1, 4.76, 4.65], [5.21, 10.4, 0.74], [10.3, 1.42, 0.59], [6.27, 7.49, 7.87], [0.54, 5.39, 8.62], [1.53, 3.46, 10.16], [6.23, 7.32, 4.65], [5.32, 7.63, 0.06], [9.57, 3.96, 7.0], [9.72, 0.98, 3.44], [8.52, 9.03, 3.7], [7.05, 1.78, 2.67], [5.61, 2.27, 9.57], [0.56, 9.1, 4.13], [7.01, 3.77, 0.97], [9.32, 3.76, 10.05], [7.88, 7.54, 1.29], [7.43, 4.29, 8.52], [1.38, 3.72, 2.32]], "Ti": [[7.86, 3.55, 6.24], [5.34, 9.08, 4.29], [7.62, 3.66, 2.79], [0.0, 3.21, 0.82], [3.42, 0.48, 1.88], [7.26, 6.81, 6.2], [8.1, 0.28, 3.16], [9.25, 5.12, 8.65], [1.85, 2.04, 8.85], [5.47, 1.55, 3.8], [0.75, 3.81, 6.19], [9.41, 8.65, 5.4], [0.24, 5.25, 3.0], [2.51, 2.92, 3.49], [1.69, 5.5, 10.02], [9.68, 7.27, 0.86], [0.36, 10.46, 7.3], [8.3, 8.18, 8.41], [3.04, 7.28, 2.45], [7.32, 3.06, 9.84], [5.15, 1.81, 7.09], [6.4, 8.88, 0.81], [4.62, 0.74, 9.69], [7.74, 7.31, 3.21]]}}, "density": {"method": "The volume that VASP's r²SCAN+rVV10 gave after the learned potential's quench.", "known_error": "It was 4% from the measured density (root mean square) in 45 oxide glasses and dense films.", "g_per_cm3": 4.54}, "thermal_conductivity": {"method": "Calculated by the harmonic theory of Allen and Feldman, in r²SCAN+rVV10 without spin, by our plane-wave PAW DFT code. That relaxed the cell's atoms again at its volume, to 0.003 eV/Å, and found its force constants by perturbation theory, at 500 eV and Γ. They were interpolated to 4×4×4 wavevectors, with the long-ranged forces of the Born charges. A mode's diffusivity sums its couplings to the others by the heat flux, and we gave that sum's delta function a Gaussian's standard deviation of 1.2 meV, which is four spacings of the lower half of the modes. The modes have Bose–Einstein statistics, and the structure is frozen at every temperature. Anharmonicity, the long free paths of sound waves, any electrons' heat and a film's interfaces are left out.", "known_error": "It usually reads low, and it failed its check on films. For about 55 bulk oxide glasses at room temperature, it gave a median 0.8 of the measured value, and 0.65 to 1.1 for eight in ten. About a quarter of those were measured as diffusivities, which we multiplied by our own heat capacities. For 19 oxide and nitride films the median was 0.8 too, but that range was 0.5 to 1.6, and it predicted the changes between one laboratory's films no better than assuming none. In–Zn and In–Ga–Zn oxides read 0.45 to 0.75, and no oxide of Hf or Zr could be checked. Other temperatures are nearly unchecked, and the cold values can be much lower still, as Si₃N₄'s was at 100 K.", "at_300_k_w_per_m_k": 1.1, "along_x_y_and_z_at_300_k_w_per_m_k": [1.05, 1.04, 1.21], "by_temperature_w_per_m_k": {"100 K": 0.474, "150 K": 0.711, "200 K": 0.884, "250 K": 1.01, "300 K": 1.1, "400 K": 1.21, "500 K": 1.27, "600 K": 1.31}}, "dielectric_response": {"method": "Perturbation theory in r²SCAN+rVV10 by our DFT code, on a shifted 2×2×2 mesh, with the ions' part from the harmonic modes at Γ. One soft mode can dominate that part in a cell.", "known_error": "These weren't themselves checked against measurements. In 356 oxide cells both constants were a median 2% above those of a method in VASP, whose static constant erred by about 25% against measured oxides. That one was 1.6 to 1.8 times too high for five of nine films with much La or Zr, and only 0.4 to 0.6 of the four highest measured constants, those of Nb₂O₅, SrTa₂O₆, LaLuO₃ and a bismuth borate.", "electronic_dielectric_constant": 5.56, "static_dielectric_constant": 30.5, "mean_born_charges_e": {"Bi": 4.48, "Nb": 6.36, "O": -2.69, "Ti": 5.42}}, "run_times": ["r²SCAN+rVV10 relaxation, perturbation theory with a field and Allen–Feldman sums in our DFT code (98 atoms): 479 s on 16 vCPUs (AMD EPYC)."]}